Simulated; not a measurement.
{"formula": "AgCu2VSe4", "space_group": "P-42m", "property": "dielectric response", "method": {"name": "r²SCAN perturbation theory, at 0 K", "program": "dft", "known_error": "In our tests against measurements, in r²SCAN, electronic permittivities over 5, in transition metals' compounds, were typically 16% too high (12 crystals), and static ones under 20 in those compounds were 13% off (10, mostly measured at room temperature)."}, "notes": ["In our tests on crystals that have gaps under 1.5 eV and no Pb or Bi, the electronic permittivity was up to 40% off.", "Our six compounds of Cu had electronic permittivities 15 to 38% too high.", "The indices and the reflectance, at normal incidence, hold well below the gap and above the vibrations, and the polarisability is by Clausius and Mossotti's relation. A single permittivity is a mean over directions, and the single index and the reflectance follow from the mean electronic permittivity. The principal indices are listed lowest first, and the birefringence is their spread.", "Tensors have x along a and y in the plane of a and b, and a Born tensor is that of the atom at its site's listed position, with a row for each direction of the field.", "The listed frequencies are harmonic, at Γ and transverse, with each degenerate set given once. Stability away from Γ wasn't calculated.", "The static permittivity is for a cell that keeps its shape, so it leaves out any part from a piezoelectric strain.", "The remaining notes are on the crystal's structure and ground state.", "r²SCAN puts Cu's and Ag's filled d levels too high, so such a compound's gap is typically 0.6 to 1.1 eV too narrow, and can close."], "caution": "Some of these results are doubtful; see the notes after them.", "structure": {"cell": {"a": 5.614, "c": 6.082}, "sites": [["Ag", "1a", 0, 0, 0], ["Cu", "2f", 0.5, 0, 0.5], ["V", "1c", 0, 0, 0.5], ["Se", "4n", 0.2466, 0.2466, 0.2834]], "relaxed_in": "r²SCAN", "starting_structure": "a calculated one, made by putting other elements into a structure from the Materials Project or the Crystallography Open Database and relaxing it with the learned potential PET-OMat"}, "values": {"static_permittivity": 7.62, "electronic_permittivity": 7.12, "ionic_permittivity": 0.5, "refractive_index": 2.67, "principal_refractive_indices": [2.572, 2.714, 2.714], "birefringence": 0.142, "reflectance_below_the_gap": 0.207, "electronic_polarisability_Å3_per_formula_unit": 30.7, "static_permittivity_tensor": [[7.88, 0, 0], [0, 7.88, 0], [0, 0, 7.11]], "electronic_permittivity_tensor": [[7.37, 0, 0], [0, 7.37, 0], [0, 0, 6.62]], "born_charges_e": [{"site": "Ag", "mean": 0.45, "tensor": [[0.41, 0, 0], [0, 0.41, 0], [0, 0, 0.52]]}, {"site": "Cu", "mean": 0.18, "tensor": [[0.02, 0, 0], [0, 0.34, 0], [0, 0, 0.19]]}, {"site": "V", "mean": 1.19, "tensor": [[1.3, 0, 0], [0, 1.3, 0], [0, 0, 0.99]]}, {"site": "Se", "mean": -0.5, "tensor": [[-0.52, -0.65, 0.71], [-0.65, -0.52, 0.71], [0.55, 0.55, -0.47]]}], "infrared_active_frequencies_cm-1": [53, 102, 130, 141, 162, 190, 197, 214, 327, 340], "permittivity_that_each_adds": [0.03, 0.12, 0.06, 0.14, 0.01, 0.01, 0.0, 0.0, 0.04, 0.11], "other_optical_frequencies_cm-1": [73, 185, 192, 204, 225], "highest_polar_longitudinal_frequency_cm-1": 344}, "ground_state": {"method": "r²SCAN", "program": "dft", "energy_above_hull_meV_per_atom": 0, "magnetic_order": "none"}, "notes_on_the_results": {"notes": ["The k-mesh may be coarse for the vibrations. It wasn't refined further, since a small error in their forces would change the static permittivity by under 4%.", "The least direct gap is only 1.23 eV in r²SCAN, whose gaps are usually too narrow, so the electronic permittivity and the figures that grow with it may be too large. In our tests r²SCAN's ε∞ was 7% above measurement in GaAs, but 29% in Cu₂O, whose band edge has d states.", "Of the 0.50 that the ions add to the mean permittivity, 0.14 comes from the vibration at 141 cm⁻¹ (kinetic energy 60% Se, 14% Ag, 13% Cu and 12% V), 0.12 from that at 102 cm⁻¹ (56% Ag and 34% Se) and 0.11 from that at 340 cm⁻¹ (75% V and 22% Se). The polar vibrations' mean frequency, weighted by what each adds and taken over inverse squares, is 123 cm⁻¹.", "The lowest optical vibration's kinetic energy is 49% Ag, 30% Se and 20% Cu, and the highest one's 75% V and 22% Se."]}, "run_times": {"this_property": ["r²SCAN DFPT Γ-point phonons, permittivity and Born charges with their ground state (8 atoms, 108 k-points, further k-points of its own for the field's response): 23 s on 16 vCPUs (AMD EPYC)."]}}